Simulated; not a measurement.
{"formula": "MgIr4B3", "space_group": "Pmmm", "property": "Mössbauer parameters", "of": {"nucleus": "193Ir"}, "method": {"name": "r²SCAN", "program": "dft", "known_error": "These runs use's own PAW data, which differ from the ground state's."}, "notes": ["Spin–orbit coupling is left out, which can move the gradients at and beside Ir. In our tests it moved some heavy elements' by next to nothing, and Bi's in Bi₂Se₃ by over half.", "Where the asymmetry is near 1, the signs and Vzz's axis say little."], "caution": "Some of these results are doubtful; see the notes after them.", "structure": {"cell": {"a": 2.815, "b": 2.846, "c": 23.535}, "sites": [["Mg", "1a", 0, 0, 0], ["Mg", "1d", 0.5, 0, 0.5], ["Ir", "2q", 0, 0, 0.3062], ["Ir", "2r", 0, 0.5, 0.4137], ["Ir", "2s", 0.5, 0, 0.1977], ["Ir", "2t", 0.5, 0.5, 0.0875], ["B", "2q", 0, 0, 0.1228], ["B", "2r", 0, 0.5, 0.2399], ["B", "2s", 0.5, 0, 0.3758]], "relaxed_in": "r²SCAN", "starting_structure": "a guess, made by putting other elements into another crystal's structure, and relaxing or resizing it with learned potentials"}, "values": {"sites": {"Ir1": {"isomer_shift_mm_per_s": -0.28, "quadrupole_splitting_mm_per_s": -0.84, "Vzz_1e21_V_per_m2": -4.94, "asymmetry": 0.8, "Vzz_axis": "along a"}, "Ir2": {"isomer_shift_mm_per_s": -0.22, "quadrupole_splitting_mm_per_s": -2.45, "Vzz_1e21_V_per_m2": -15.5, "asymmetry": 0.39, "Vzz_axis": "along a"}, "Ir3": {"isomer_shift_mm_per_s": -0.61, "quadrupole_splitting_mm_per_s": 0.66, "Vzz_1e21_V_per_m2": 3.9, "asymmetry": 0.79, "Vzz_axis": "along a"}, "Ir4": {"isomer_shift_mm_per_s": -0.19, "quadrupole_splitting_mm_per_s": -1.9, "Vzz_1e21_V_per_m2": -11.1, "asymmetry": 0.83, "Vzz_axis": "along a"}}, "mean_isomer_shift_mm_per_s": -0.32}, "ground_state": {"method": "r²SCAN", "program": "dft", "energy_above_hull_meV_per_atom": 7, "magnetic_order": "none"}, "notes_on_the_results": {"notes": ["The parameters are for atoms at rest. Velocities are for the γ ray of 73 keV. The splitting has the sign of eQVzz, for the ground level's tabulated quadrupole moment Q of +751 mb (Stone, IAEA, INDC(NDS)-0833, 2021). A site's number counts its element's sites in the structure's order.", "At Ir3, a coarser mesh of k-points changes the quadrupole splitting by 0.05 mm/s.", "By Löwdin's projections in the DFT code, Ir1's d orbitals hold 7.85 electrons, and dxy + dx²−y² − (dxz + dyz)/2 − dz² is −0.11, with z along the axis of Vzz; Ir2's d orbitals hold 8.04 electrons, and dxy + dx²−y² − (dxz + dyz)/2 − dz² is +0.18, with z along the axis of Vzz; Ir4's d orbitals hold 8.02 electrons, and dxy + dx²−y² − (dxz + dyz)/2 − dz² is +0.24, with z along the axis of Vzz. These counts move charge from anions to cations, so they compare only between sites with like neighbours, and to about 0.03 electron. A positive imbalance makes Vzz more positive, but uneven p orbitals, which aren't counted, often outweigh it.", "The isomer shift is against Ir metal, from the density at the nucleus by a straight line that is fitted to the measured shifts of 7 sites. So few sites make the known error itself unsure, and five of them are complex ions, which we calculated in salts of our own choice."]}, "run_times": {"this_property": ["r²SCAN single point with electric field gradients (16 atoms, 960 k-points): 3.7 min on 4 vCPUs (Intel Xeon).", "r²SCAN single point with electric field gradients on a coarser k-mesh as a check (16 atoms, 540 k-points): 28 s on 4 vCPUs (Intel Xeon).", "r²SCAN single point (16 atoms, 540 k-points): 20 s on 16 vCPUs (AMD EPYC).", "Together these used 22 vCPU-minutes."]}}